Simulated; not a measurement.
{"formula": "SrZrO3", "space_group": "Pnma", "property": "Raman spectrum", "method": {"name": "harmonic modes at Γ, from force constants, Born charges and Raman tensors by perturbation theory in r²SCAN, with Placzek's formula for a powder's areas at 532 nm and 300 K, off resonance", "program": "The DFT code, with our own scripts for the modes, their symmetries and their areas", "known_error": "In our tests on 40 insulators, half of 110 measured Raman lines were met within 1.4%, and nine in ten within 7%; the line of largest area was the one that is measured strongest in 8 of 10 crystals (whose spectra we took from memory), and no efficiency was set against a measured one."}, "notes": ["Strongest means of largest area. Widths aren't calculated, and a narrow line may stand taller.", "The remaining notes are on the crystal's structure and ground state.", "The gap in r²SCAN is typically 20 to 30% too narrow, by our tests."], "caution": "Some of these results are doubtful; see the notes after them.", "structure": {"cell": {"a": 5.84, "b": 8.209, "c": 5.793}, "sites": [["Sr", "4c", 0.0306, 0.25, 0.4933], ["Zr", "4a", 0, 0, 0], ["O", "4c", 0.4812, 0.25, 0.5745], ["O", "8d", 0.2145, 0.5393, 0.7143]], "relaxed_in": "r²SCAN", "starting_structure": "a measured one from the Crystallography Open Database"}, "values": {"lines_allowed_by_symmetry": 24, "strongest_line_cm-1": 410, "strongest_line_percent_of_area": 15, "strongest_line_efficiency_1e-9_per_cm_per_sr": 28, "total_efficiency_1e-9_per_cm_per_sr": 190, "lines": [{"frequency_cm-1": 148, "symmetry": "B2g", "area_percent_of_strongest": 87, "kinetic_energy_and_motion": "O 68%, Sr 32%"}, {"frequency_cm-1": 175, "symmetry": "Ag", "area_percent_of_strongest": 81, "kinetic_energy_and_motion": "Sr 63%, O 37%"}, {"frequency_cm-1": 256, "symmetry": "Ag", "area_percent_of_strongest": 47, "kinetic_energy_and_motion": "O 97%"}, {"frequency_cm-1": 283, "symmetry": "Ag", "area_percent_of_strongest": 56, "kinetic_energy_and_motion": "O 100%"}, {"frequency_cm-1": 410, "symmetry": "Ag", "area_percent_of_strongest": 100, "kinetic_energy_and_motion": "O 100%"}, {"frequency_cm-1": 538, "symmetry": "B1g", "area_percent_of_strongest": 34, "kinetic_energy_and_motion": "O 100%; stretches Zr–O"}, {"frequency_cm-1": 540, "symmetry": "B3g", "area_percent_of_strongest": 83, "kinetic_energy_and_motion": "O 100%; stretches Zr–O"}, {"frequency_cm-1": 545, "symmetry": "Ag", "area_percent_of_strongest": 39, "kinetic_energy_and_motion": "O 100%; stretches Zr–O"}, {"frequency_cm-1": 787, "symmetry": "B3g", "area_percent_of_strongest": "<1", "kinetic_energy_and_motion": "O 100%; stretches Zr–O"}], "other_lines_cm-1": [98, 109, 119, 130, 136, 144, 158], "optical_modes_by_where_symmetry_allows_them": {"Raman": "7Ag + 5B1g + 7B2g + 5B3g", "infrared": "9B1u + 7B2u + 9B3u", "neither Raman nor infrared": "8Au"}, "mean_electronic_permittivity": 4.25}, "ground_state": {"method": "r²SCAN", "program": "dft", "energy_above_hull_meV_per_atom": 0, "magnetic_order": "none"}, "notes_on_the_results": {"notes": ["Of the 24 lines, 9 are described in full, and 8 of the highest aren't listed at all. What is described has about 79% of the area, and takes in the 8 strongest.", "This crystal's measured lines, matched by symmetry and order, are as quoted by Verma (arXiv:2303.14630).", "The line at 148 cm⁻¹ is 87% as strong as the strongest, so a small error could make them change places.", "A separate calculation of its harmonic spectrum, by frozen waves, found no imaginary mode at its own wavevectors."]}, "run_times": {"this_property": ["r²SCAN DFPT Γ-point phonons, permittivity and Born charges with their ground state (20 atoms, 36 k-points, 144-point k-mesh for the field's response in a reduced basis): 3.1 min on 16 vCPUs (AMD EPYC).", "r²SCAN DFPT Raman tensors and χ⁽²⁾ with their ground state (20 atoms, 18 k-points, 144-point k-mesh for the field's response in a reduced basis): 20 min on 16 vCPUs (AMD EPYC).", "Together these used 6.3 vCPU-hours."]}}